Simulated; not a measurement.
{"formula": "Mg2MoO4(SeO3)", "space_group": "P2_1", "property": "lattice thermal conductivity", "of": {"temperature_K": 600}, "method": {"name": "the phonons' Boltzmann equation with three-phonon, four-phonon and isotope scattering, and wave-like tunnelling between branches, on forces from r²SCAN", "program": "The DFT code, phono3py 4.13 and FourPhonon 1.3, with our own scripts for the force constants", "known_error": "In our test of r²SCAN near 300 K on 7 crystals with such strongly damped phonons, it was typically a factor of 1.4 from the measured value, and mostly too low."}, "notes": ["The crystal is taken as perfectly ordered, and any mixing of its elements on one kind of site, as in a solid solution, would usually lower the conductivity, and greatly if their masses differ widely.", "The conductivity is a mean over directions, for the perfect lattice as it is at 0 K, whether or not that survives to this temperature.", "The force constants were fitted to the forces in 142 randomly displaced supercells, with Born charges found by perturbation theory with r²SCAN.", "The strongest bonds set the cubic forces' share, which says little of a loosely held atom.", "The carriers' medians are weighted by the heat that each mode carries, and that of the free path needn't be the product of the other two. These medians follow whichever modes still carry the heat, so more scattering can raise them.", "Branches are counted from the lowest at each wavevector.", "The phonons' mesh has 315 wavevectors, and a listed mode's share of the heat is that of all its equivalent wavevectors together. The modes nearest Γ also stand for the longer waves that the mesh misses, so their shares, and those of the lowest frequencies, depend on the mesh. The four-phonon rates are sampled at random, so the lifetime and share of a mode that is scattered mostly that way can be far off.", "Tunnelling between branches is in the conductivity, and is left out of the shares of the heat and of the medians.", "An element's sites are numbered in the order in which the structure lists them.", "Wavevectors q are in the reciprocal axes of the conventional cell.", "The remaining notes are on the crystal's structure and ground state.", "In a wide-gap oxide of Ti, V, Nb, Ta, Mo or W, the gap in r²SCAN is typically 0 to 15% below the measured edge of absorption, by our tests."], "caution": "Some of these results are doubtful; see the notes after them.", "structure": {"cell": {"a": 5.259, "b": 8.415, "c": 6.943, "beta": 97.98}, "sites": [["Mg", "2a", 0.0386, 0, 0.2677], ["Mg", "2a", 0.4356, 0.8242, 0.0109], ["Mo", "2a", 0.4168, 0.3283, 0.4861], ["Se", "2a", 0.0391, 0.1293, 0.8781], ["O", "2a", 0.1604, 0.6592, 0.949], ["O", "2a", 0.1888, 0.3107, 0.8736], ["O", "2a", 0.1999, 0.4781, 0.5301], ["O", "2a", 0.254, 0.1461, 0.4573], ["O", "2a", 0.2651, 0.0346, 0.0375], ["O", "2a", 0.3276, 0.8202, 0.3106], ["O", "2a", 0.4693, 0.8696, 0.7339]], "relaxed_in": "r²SCAN", "starting_structure": "a guess, made by putting other elements into another crystal's structure, and relaxing or resizing it with learned potentials"}, "values": {"conductivity_W_per_m_K": 1.3, "conductivity_by_axis_W_per_m_K": {"a": 1.4, "b": 1.2, "c": 1.3}, "isotopically_pure_conductivity_W_per_m_K": 1.3, "conductivity_in_100_nm_grains_W_per_m_K": 1.2, "conductivity_by_axis_within_one_100_nm_grain_W_per_m_K": {"a": 1.3, "b": 1.1, "c": 1.2}, "frequency_below_which_heat_is_carried_in_100_nm_grains_cm-1": {"50%": 51, "90%": 354}, "percent_of_heat_by_the_lowest_three_branches_in_100_nm_grains": 63, "lattice_thermal_diffusivity_mm2_per_s": 0.48, "isochoric_heat_capacity_MJ_per_m3_K": 2.72, "heat_carriers": {"median_free_path_nm": 8.8, "median_speed_km_per_s": 2.5, "median_lifetime_ps": 2.8, "percent_of_heat_capacity_that_carries_half_the_heat": 0.47}, "frequency_below_which_heat_is_carried_cm-1": {"50%": 49, "90%": 322}, "percent_of_heat_by_frequency_cm-1": {"0 to 100": 77, "100 to 200": 8, "200 to 300": 4, "300 to 400": 3, "400 to 500": 1, "500 to 600": 1, "600 to 700": 0, "700 to 800": 1, "over 800": 4}, "percent_of_heat_by_branch": {"1": 22, "2": 24, "3": 21, "4": 5, "5": 3, "6": 3, "7 to 66": 23}, "modes_that_carry_the_most_heat": [{"branch": 3, "at": "q = (1/9, 0, 0)", "equivalent_wavevectors": 2, "frequency_cm-1": 40, "speed_km_per_s": 5.2, "lifetime_ps": 7.8, "percent_of_heat": 4.9}, {"branch": 2, "at": "q = (1/9, 0, 0)", "equivalent_wavevectors": 2, "frequency_cm-1": 21, "speed_km_per_s": 2.9, "lifetime_ps": 17, "percent_of_heat": 3.2}, {"branch": 2, "at": "q = (1/9, 1/5, 0)", "equivalent_wavevectors": 4, "frequency_cm-1": 32, "speed_km_per_s": 2.9, "lifetime_ps": 7.7, "percent_of_heat": 2.8}, {"branch": 1, "at": "q = (0, 1/5, 0)", "equivalent_wavevectors": 2, "frequency_cm-1": 19, "speed_km_per_s": 2.5, "lifetime_ps": 16, "percent_of_heat": 2.7}, {"branch": 3, "at": "q = (0, 0, 1/7)", "equivalent_wavevectors": 2, "frequency_cm-1": 39, "speed_km_per_s": 5.4, "lifetime_ps": 4.2, "percent_of_heat": 2.6}, {"branch": 3, "at": "q = (1/9, 1/5, 0)", "equivalent_wavevectors": 4, "frequency_cm-1": 51, "speed_km_per_s": 4.5, "lifetime_ps": 2.9, "percent_of_heat": 2.6}, {"branch": 2, "at": "q = (0, 0, 1/7)", "equivalent_wavevectors": 2, "frequency_cm-1": 23, "speed_km_per_s": 3.0, "lifetime_ps": 12, "percent_of_heat": 2.5}, {"branch": 2, "at": "q = (0, 1/5, 0)", "equivalent_wavevectors": 2, "frequency_cm-1": 26, "speed_km_per_s": 3.2, "lifetime_ps": 7.4, "percent_of_heat": 2.1}], "heat_capacity_weighted_anharmonic_linewidth_percent_of_frequency": 7.4, "cubic_forces_at_classical_thermal_displacements_percent_of_harmonic": 21, "four_phonon_percent_of_heat_carrying_phonons_scattering": 29, "tunnelling_percent_of_conductivity": 49}, "ground_state": {"method": "r²SCAN", "program": "dft", "energy_above_hull_meV_per_atom": 5, "magnetic_order": "none"}, "notes_on_the_results": {"notes": ["The conductivity would be 26% higher without four-phonon scattering, and unchanged in the relaxation-time approximation.", "Our own correction for the longest sound waves, which phono3py's mesh samples poorly, gives 9% of the conductivity.", "The grains' walls are taken to scatter every phonon. The conductivity in grains includes 0.63 W/(m K) of tunnelling, which was calculated again with the walls' scattering added to the modes' widths. The values by axis within one grain include tunnelling.", "Tunnelling isn't calculated again for the mean values without four-phonon scattering and with one isotope of each element, but is held at 0.63 W/(m K).", "By the fitted force constants, the lowest optical mode at Γ is 72 cm⁻¹, moving the atoms mostly along b, with 51% of its kinetic energy on O (24% on O3 and 22% on O4) and 47% on Mo; and the lowest mode of the waves that double the cell, at q = (0, 1/2, 1/2), is 49 cm⁻¹, with 36% of its kinetic energy on O (11% on O3), 34% on Mo, 18% on Se and 12% on Mg. A mode can be low because its atoms are heavy, so these shares needn't show which atom is held most loosely.", "At 600 K its phonons are strongly damped. Heat then also shifts their frequencies, which is left out, and can change the value by a third or more.", "A separate calculation of its harmonic spectrum, by frozen waves, found no imaginary mode at its own wavevectors."]}, "run_times": {"this_property": ["Drawing of randomly displaced supercells: 4 s on 4 vCPUs (AMD EPYC).", "r²SCAN single point, 112 runs: from 6 s (110 atoms, 2 k-points) to 32 s (110 atoms, 4 k-points) on 16 vCPUs, summing to 23 min.", "r²SCAN single point, 34 runs: from 17 s to 23 s (both of those: 66 atoms, 4 k-points) on 4 vCPUs (AMD EPYC), summing to 11 min.", "r²SCAN DFPT permittivity and Born charges with their ground state (22 atoms, 36 k-points, further k-points of its own for the field's response): 36 s on 16 vCPUs (AMD EPYC).", "phono3py and FourPhonon, phonon Boltzmann transport with three-phonon scattering and randomly sampled four-phonon processes, after a fit of force constants to given forces (22 atoms, 315 three-phonon q-points): 18 min on 16 vCPUs (Intel Xeon).", "Together these used 12 vCPU-hours."]}}